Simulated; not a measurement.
{"formula": "FeNi2ZnN", "space_group": "P4/mmm", "property": "plasma frequency and Fermi velocity", "method": {"name": "r²SCAN", "program": "The DFT code and BoltzTraP2 26.3.1", "known_error": "In our tests on 28 metals, its plasma frequencies missed the measured ones by 13% in the median and were mostly too high, most of all in the magnets Fe and FeSn, at 1.7 and 2.6 times the measured."}, "notes": ["BoltzTraP2 interpolated the bands from 192 irreducible k-points. The sums over the Fermi surface are at 300 K, without spin–orbit coupling. The plasma frequency is Drude's, unscreened. All electrons are taken to have one mean free path λ, which isn't calculated. Correlations that make electrons heavier are left out.", "These are the figures of the magnetic order that is given, and can change much with that order.", "The remaining notes are on the crystal's structure and ground state.", "r²SCAN can give a metal moments that are too large, or that the real one lacks, and can choose the wrong order."], "values": {"plasma_frequency_eV": 3.06, "rms_fermi_velocity_1e5_m_per_s": 3.33, "resistivity_times_mean_free_path_1e-16_ohm_m2": 18.5, "lowest_plasma_frequency_eV": 2.71, "highest_plasma_frequency_eV": 3.22, "resistivity_times_mean_free_path_along_best_axis_1e-16_ohm_m2": 17.0, "resistivity_times_mean_free_path_along_worst_axis_1e-16_ohm_m2": 22.5}, "structure": {"cell": {"a": 3.76, "c": 3.751}, "sites": [["Fe", "1a", 0, 0, 0], ["Ni", "2e", 0, 0.5, 0.5], ["Zn", "1c", 0.5, 0.5, 0], ["N", "1b", 0, 0, 0.5]], "relaxed_in": "r²SCAN", "starting_structure": "a calculated one from the Alexandria database"}, "ground_state": {"method": "r²SCAN", "program": "dft", "energy_above_hull_meV_per_atom": 21, "magnetic_order": "antiferromagnetic"}, "notes_on_the_results": {"notes": ["The plasma frequency is 3.22 eV in the ab plane and 2.71 along c, with a root mean square of 3.06. On their own k-mesh, these sums have 0.34 states per eV and atom at the Fermi level.", "The resistivity times λ is 17.0 × 10⁻¹⁶ Ω m² in the ab plane and 22.5 along c, with a harmonic mean of 18.5."]}, "run_times": {"this_property": ["r²SCAN single point with band energies, 3 runs (10 atoms, 800 k-points, spin-polarised): from 9 s (bands at 75 k-points) to 19 s (bands at 320 k-points) on 16 vCPUs, summing to 47 s.", "BoltzTraP2, band interpolation and Boltzmann transport, 2 runs (10 atoms, 14 bands): 4 s (75 irreducible k-points) and 5 s (192 irreducible k-points) on 4 vCPUs (Intel Xeon).", "Together these used 13 vCPU-minutes."]}}